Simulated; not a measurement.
{"formula": "CdZnSe2", "space_group": "R3m", "property": "point defect", "of": {"defect": "Al on Zn's site"}, "method": {"name": "r²SCAN+rVV10 supercell at one k-point, searched from several starting structures in PBEsol, corrected for its size, and set against HSE06's band edges", "program": "VASP 6.6.1, with our DFT code for the band edges and the permittivity, and pydefect 0.10.1 for the correction"}, "notes": ["Charges from +1 to −1 were calculated, in a supercell of 48 atoms whose images lie 11.0 Å apart. There, at one mean-value k-point, away from Γ, VASP relaxed eleven defect structures with PBEsol, and then, with r²SCAN+rVV10, the best at each charge that the defect held. A relaxation stops, often at its first step in the second functional, once it is predicted to gain under 4 meV more in the first or 8 meV in the second, and that gain is counted. One that runs out of steps may have up to 50 meV left. The size correction (after Kumagai and Oba) uses a static permittivity of 9.6 to 10.0 by axis.", "Only the nearest neighbours are listed, so longer bonds may be left out.", "The remaining notes are on the crystal's structure and ground state.", "The gap in r²SCAN+rVV10 is typically 20 to 30% too narrow, by our tests."], "caution": "Some of these results are doubtful; see the notes after them.", "values": {"host_band_gap_eV": 1.73, "stable_charges": [1, 0], "transition_levels": [{"charges": "+1/0", "above_valence_band_eV": 1.71, "below_conduction_band_eV": 0.02, "kind": "shallow donor"}], "formation_energy_with_fermi_level_at_valence_band_top_eV": {"+1": -1.18, "0": 0.53}, "formation_energy_with_fermi_level_in_mid_gap_eV": -0.32, "growth_for_these_energies": {"favours_the_defect": "most", "chemical_potentials_from_elements_at_0_K_eV": {"Al": -0.44, "Zn": -0.2}, "in_equilibrium_with": ["the phases into which the crystal would decompose, in its place", "elemental Cd", "solid CdSe from the Materials Project", "solid ZnSe from the Materials Project", "solid CdAl₂Se₄ from the Materials Project"]}}, "structure": {"cell": {"a": 4.135, "c": 20.51}, "sites": [["Cd", "3a", 0, 0, 0], ["Zn", "3a", 0, 0, 0.4974], ["Se", "3a", 0, 0, 0.1282], ["Se", "3a", 0, 0, 0.6161]], "relaxed_in": "r²SCAN+rVV10", "starting_structure": "a calculated one from the Materials Project"}, "ground_state": {"method": "r²SCAN+rVV10", "program": "our DFT code", "energy_above_hull_meV_per_atom": 27, "magnetic_order": "none"}, "notes_on_the_results": {"notes": ["Aligned by the mean electrostatic potential, HSE06's valence-band top lies 0.29 eV below r²SCAN+rVV10's, and its conduction-band bottom 0.27 eV above r²SCAN+rVV10's, whose gap is 1.17 eV with the supercell's settings. Unless it is said below, a deep level stays put while those edges move, so its depth changes by that edge's shift.", "The level (+1/0) is shallow: no deeper state of its electron was found by a search that began in PBEsol, and a hydrogen-like model with a calculated band mass of 0.12 free-electron masses binds it by roughly 0.017 eV.", "At a charge of +1, it has 4 Se at 2.40 to 2.47 Å, where Zn had 4 Se at 2.43 to 2.50 Å.", "These energies put the crystal 27 meV per atom above its competing phases of other formulas, which is within the functional's error, so it is taken as level with them, which narrows the chemical potentials' range or fixes them.", "At a charge of −1 the extra electrons spread widely from each of the search's usual starting structures that settled in PBEsol, whose conduction band lies too low. So four distorted starting structures were relaxed again at a k-point where that band lies 0.69 eV higher. The lowest structure that kept those electrons localised was relaxed in r²SCAN+rVV10 at the usual k-point, and kept them there too.", "With the Fermi level at the valence-band top, the formation energy is 3.66 eV at a charge of −1. By these runs that charge is never stable, and in a larger cell the defect may not keep it.", "With the Fermi level less than 1.18 eV above the valence-band top its energy is below zero, so it would form until it had pushed the Fermi level back.", "The remaining notes are on the crystal's structure and ground state.", "Another structure of this formula, one built by analogy in space group I-42d, lies 23 meV per atom below the crystal."], "on_the_method": {"known_error": "Twenty donors' levels were 0.15 eV from measured ones on average, but the seven deeper than 0.1 eV were 0.4 off and the worst 1.4; formation energies were 0.5 eV off for Schottky and Frenkel pairs, nearly all in halides, and a like calculation of neutral oxygen vacancies was 0.8 eV off."}}, "run_times": {"this_property": ["Our DFT code, r²SCAN single point, 2 runs (4 atoms): 5 s (108 k-points) and 7 s (392 k-points) on 4 vCPUs (AMD EPYC).", "Our DFT code, r²SCAN single point with band energies, 2 runs (4 atoms, 108 k-points): 4 s (bands at 3 k-points) and 7 s (bands at 68 k-points) on 4 vCPUs (AMD EPYC).", "Our DFT code, HSE06 single point (4 atoms, 196 k-points): 29 s on 16 vCPUs (Intel Xeon).", "Our DFT code, r²SCAN single point with band energies (4 atoms, 196 k-points, bands at 4 k-points): 8 s on 4 vCPUs (Intel Xeon).", "Our DFT code, r²SCAN DFPT Γ-point phonons, permittivity and Born charges with their ground state (4 atoms, 256 k-points, 864-point k-mesh for the density and further k-points of its own for the field's response): 17 s on 16 vCPUs (AMD EPYC).", "pydefect, finite-size charge corrections, 11 runs: 2 to 3 s each on 4 vCPUs (AMD EPYC), summing to 24 s.", "Its runs, timed or not, include those on the perfect crystal, and any on an element, but not those behind its hull of competing phases."]}}